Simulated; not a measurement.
{"formula": "C14H16N2", "space_group": "P2_1/c", "property": "effective masses", "method": {"name": "r²SCAN+rVV10 without spin–orbit coupling or phonons, as the bare bands' conductivity masses, averaged over each edge's carriers at 300 K", "program": "The DFT code and BoltzTraP2 26.3.1"}, "notes": ["A carrier's mass is the harmonic mean over directions.", "The distance to the next band is the least at one k-point, among the states within 0.1 eV of the edge.", "Coordinates of k are in the reciprocal axes of the conventional cell.", "The remaining notes are on the crystal's structure and ground state.", "In a crystal of molecules, the gap in r²SCAN+rVV10 was typically 35 to 45% narrower than by G₀W₀ in our tests."], "caution": "Some of these results are doubtful; see the notes after them.", "values": {"electron_mass_mₑ": 3.9, "electron_masses_by_direction_mₑ": {"at 32° from the normal to the bc plane": 2.8, "along b": 4.5, "at 7° from [101]": 5.1}, "electron_density_of_states_mass_mₑ": 5.0, "effective_density_of_conduction_states_at_300_K_per_cm3": 2.8e+20, "conduction_bottom_at": "near k = (0.47, 0.03, −0.23)", "distance_to_the_next_conduction_band_eV": 0.0, "hole_mass_mₑ": 11, "hole_masses_by_direction_mₑ": {"at 15° from [101]": 5.0, "along b": 19, "at 25° from [10−1]": 48}, "hole_density_of_states_mass_mₑ": 15, "effective_density_of_valence_states_at_300_K_per_cm3": 1.4e+21, "valence_top_at": "Γ", "distance_to_the_next_valence_band_eV": 0.0}, "structure": {"cell": {"a": 5.795, "b": 7.575, "c": 12.275, "beta": 89.46}, "sites": [["C", "4e", 0.0243, 0.2117, 0.2457], ["C", "4e", 0.0407, 0.1697, 0.1354], ["C", "4e", 0.1945, 0.1612, 0.3184], ["C", "4e", 0.2336, 0.076, 0.0986], ["C", "4e", 0.3895, 0.0668, 0.2816], ["C", "4e", 0.4058, 0.0266, 0.1697], ["C", "4e", 0.4239, 0.5582, 0.037], ["H", "4e", 0.0947, 0.7084, 0.4199], ["H", "4e", 0.1237, 0.7155, 0.724], ["H", "4e", 0.1748, 0.1945, 0.4039], ["H", "4e", 0.249, 0.0401, 0.0133], ["H", "4e", 0.2436, 0.5439, 0.0133], ["H", "4e", 0.3082, 0.0569, 0.6838], ["H", "4e", 0.4704, 0.6969, 0.0238], ["H", "4e", 0.4445, 0.0463, 0.8589], ["N", "4e", 0.4395, 0.5128, 0.1505]], "relaxed_in": "r²SCAN+rVV10", "starting_structure": "a measured one from the Crystallography Open Database"}, "ground_state": {"method": "r²SCAN+rVV10", "program": "dft", "energy_above_hull_meV_per_atom": 140, "magnetic_order": "none"}, "notes_on_the_results": {"notes": ["A check of the slopes at some points suggests that the interpolation makes the holes about 14% too heavy.", "The remaining notes are on the crystal's structure and ground state.", "Its volume ends 8% smaller than in the measured structure from which it began. The calculation leaves out thermal and zero-point expansion."], "on_the_method": {"known_error": "We have no test on crystals of molecules or on bands as narrow as its electrons' and holes', whose masses depend strongly on the functional, and whose real carriers often hop as small polarons."}}, "run_times": {"this_property": ["r²SCAN+rVV10 single point with band energies, 7 runs (64 atoms, 16 k-points): from 7 s (bands at 33 k-points) to 45 s (bands at 320 k-points) on 16 vCPUs, summing to 3.0 min.", "BoltzTraP2, band interpolation and Boltzmann transport (64 atoms, 8 bands, 526 irreducible k-points): 13 s on 4 vCPUs (AMD EPYC).", "Together these used 49 vCPU-minutes."]}}